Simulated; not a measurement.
{"property": "XPS core-level shifts at a defect", "host": "crystalline InGaZnO₄, with Ga and Zn ordered in rows", "formula": "InGaZnO4", "space_group": "P2/m", "defect": "Zn on a site of Ga next to a vacancy of O", "symbol": "Zn_Ga–v_O(+1)", "charge": 1, "series": ["Core-level shifts of the host's atoms around native defects in crystalline InGaZnO₄, with Ga and Zn ordered in rows"], "method": "Every value is calculated by DFT, and not measured, in the plane-wave PAW program VASP 6.6.1. The cell has 168 sites, on a lattice from r²SCAN in our DFT code, with one mean-value k-point, a cutoff of 410 eV, a finer grid for the density than usual and the PAW files Ga_d_GW, In_d, O and Zn. The start is the lowest state of this charge in an earlier search of many sites, shapes and spins, in r²SCAN and HSE06. Its relaxation is in the meta-GGA r²SCAN, as a closed shell. That state's bonds, charges and core levels are used to choose at most three atoms, within 5.5 Å of the defect. On that structure, r²SCAN, the screened hybrid HSE06 and the GGA PBEsol give each one's binding energy as the difference of two total energies (ΔSCF), without and with a whole core hole. Its electron leaves the cell, the valence electrons relax, and the atoms and the other core electrons are held. The hole has no spin, and there is no spin–orbit coupling. Such an energy holds a constant of the PAW file, so only its shift is given, from a reference in the same supercell. Our own code aligns each cell with the perfect one by its far atoms' core levels, and takes out the potential of a charged defect's images, as Kumagai and Oba's point charges (Phys. Rev. B 89, 195205) in the crystal's calculated static permittivity. Bader charges are from critic2, with the smooth valence density summed in the whole density's basins, so they can differ from all-electron ones. The warm-ups start from neutral atoms' density, which in a charged cell draws a harmless warning from VASP's mixer (BRMIX).", "definitions": "A positive shift is to a higher binding energy. It's that between two peaks of one sample, with one Fermi level, in the limit of few defects. A defect that moves the Fermi level also moves all the peaks together, which isn't counted. A charged defect's own potential is counted, with no screening by free carriers or by a nearby defect of the other sign. The initial-state part is from the Kohn–Sham core level in the ground state, and the screening part is the rest, which is negative where the electrons screen the hole better than at the reference. The final state is the one that an SCF with a closed shell reached, and there are no satellites, widths or intensities. Few atoms lie beside a dilute defect, so a shift doesn't show that its peak could be seen. A small v is a vacancy.", "lab_check": "This method missed its lab check, whose mark was a mean miss of 25%. On 36 shifts of a host's atom with one or two known bonds changed, r²SCAN's mean miss was 0.63 eV, or 56% of the measured shifts' mean size (59% in HSE06 and 52% in PBEsol). Of the 34 that were measured at 0.3 eV or more, it gave 33 the right sign and 1 almost no shift, but it gave the smaller shift of Si–H in silicon the wrong sign. All are lines of O, C, Si, Ge or As, so no metal's line was checked, and none was measured at a lone defect in a bulk crystal. They are of the same bond at a surface, at an interface or in a film, where its strain, screening and charge differ. Our shift was too large in 13 of the 14 where our defect was charged (mostly O–H), and too small in 15 of the 22 where it was neutral. On 6 shifts between two forms of a guest, mostly in heavily doped or implanted samples, r²SCAN's mean miss was 2.55 eV (89%), with every sign right. Most of that miss is from two shifts in SiO₂ between forms of opposite charge, which it made about 2.5 times too large.", "known_error": "In our tests in r²SCAN, a cell about twice as large moved 35 shifts at 16 charged defects by a mean 0.02 eV (1.5% of their mean size) and at most 0.08, and 12 shifts at 6 neutral ones by a mean 0.04 eV (6%) and at most 0.15, at a deep defect in silicon. A cutoff of 600 eV with harder PAW files for the light elements moved 20 shifts by a mean 0.01 eV (0.7%). Like atoms' core levels in the perfect cells differ by up to 0.04 eV, and mostly by under 0.01, so a shift of under 0.1 eV means little. Searching 61 defects again, with three times the random moves, found a lower state at 7 of their 183 stable charges (4%).", "lines": [{"line": "Zn 2p", "atom": "Zn1", "which": "part of the defect itself, on no site of Zn's own or sharing one", "neighbours_in_r²SCAN": "4 O at 1.94 to 2.08 Å", "Bader_charge_in_r²SCAN_e": 1.28, "against": "the line of Zn in the perfect crystal", "shift_eV": {"r²SCAN": 0.79, "HSE06": 0.83, "PBEsol": 0.74}, "agreement_between_methods": "The three methods agree on the sign. They span 0.09 eV, or 11% of their mean size.", "parts_in_r²SCAN_eV": {"initial_state": 1.0, "screening": -0.21}, "alignment_and_images_included_in_r²SCAN_eV": 0.22, "reference_sites_in_r²SCAN": [{"neighbours": "5 O at 1.97 to 2.34 Å", "Bader_charge_e": 1.33}]}, {"line": "O 1s", "atom": "O2", "which": "the O whose bonds the defect changes most, or one of several such, which is on or near a site of its own, 1.9 Å from the nearest part of the defect", "neighbours_in_r²SCAN": "1 Zn at 1.94 Å and 3 In at 2.19 to 2.22 Å", "Bader_charge_in_r²SCAN_e": -1.28, "against": "the line of O on the same kind of site in the perfect crystal", "shift_eV": {"r²SCAN": 0.2, "HSE06": 0.2, "PBEsol": 0.2}, "shift_from_the_mean_line_of_all_its_sites_eV": {"r²SCAN": 0.09, "HSE06": 0.1, "PBEsol": 0.07}, "agreement_between_methods": "The three methods agree on the sign. They span 0.00 eV, or 0% of their mean size.", "parts_in_r²SCAN_eV": {"initial_state": 0.29, "screening": -0.09}, "alignment_and_images_included_in_r²SCAN_eV": 0.22, "reference_sites_in_r²SCAN": [{"share": 0.25, "neighbours": "2 Ga at 1.88 to 2.15 Å and 2 Zn at 1.97 to 1.98 Å", "Bader_charge_e": -1.3, "shift_from_the_mean_eV": 0.07}, {"share": 0.25, "neighbours": "2 Ga at 1.89 to 1.90 Å and 2 Zn at 1.99 to 2.34 Å", "Bader_charge_e": -1.3, "shift_from_the_mean_eV": 0.27}, {"share": 0.25, "neighbours": "1 Zn at 1.98 Å and 3 In at 2.15 to 2.17 Å", "Bader_charge_e": -1.28, "shift_from_the_mean_eV": -0.24}, {"is_this_atom's": true, "share": 0.25, "neighbours": "1 Ga at 1.94 Å and 3 In at 2.21 to 2.23 Å", "Bader_charge_e": -1.3, "shift_from_the_mean_eV": -0.1}]}, {"line": "Zn 2p", "atom": "Zn6", "which": "of the Zn at and around the defect, the one with the largest initial-state shift, which is on or near a site of its own, 2.2 Å from the nearest part of the defect", "neighbours_in_r²SCAN": "4 O at 1.92 to 2.13 Å", "Bader_charge_in_r²SCAN_e": 1.28, "against": "the line of Zn in the perfect crystal", "shift_eV": {"r²SCAN": 1.16, "HSE06": 1.22, "PBEsol": 1.08}, "agreement_between_methods": "The three methods agree on the sign. They span 0.14 eV, or 12% of their mean size.", "parts_in_r²SCAN_eV": {"initial_state": 1.35, "screening": -0.19}, "alignment_and_images_included_in_r²SCAN_eV": 0.21, "reference_sites_in_r²SCAN": [{"neighbours": "5 O at 1.97 to 2.34 Å", "Bader_charge_e": 1.33}]}], "structure_in_r²SCAN": {"shape": "One Zn lies 0.30 Å from a 5-fold site of Ga, with 4 O at 1.94 to 2.08 Å. A 4-fold site of O is empty, 2.17 Å from the Zn. The empty site of O is of kind 1 of 4, which has 2 Ga at 1.88 to 2.15 Å and 2 Zn at 1.97 Å in the perfect crystal.", "largest_force_eV_per_Å": 0.03, "triplet_above_the_closed_shell_at_this_structure_and_k_point_eV": 2.41, "nearest_and_most_shifted_atoms": {"columns": "atom, x, y and z (Å from the defect's middle), Bader charge (e), and initial-state shift (eV; Ga 2p, O 1s and Zn 2p) from its own site in the perfect crystal, or for one of the defect's own atoms from its reference", "rows": ["Zn1 -0.925 -0.543 0.168 +1.28 +1.00", "O2 -0.660 -0.381 2.080 -1.28 +0.29", "O3 -0.680 -2.448 -0.141 -1.29 -0.01", "O4 -2.438 0.643 -0.147 -1.29 -0.03", "O5 -0.530 -0.311 -1.863 -1.29 +0.67", "Zn6 2.834 -0.512 0.210 +1.28 +1.35", "Zn7 0.976 2.734 0.198 +1.28 +1.34", "Ga8 0.957 0.559 -2.496 +1.87 +0.66", "O9 2.484 -0.366 -1.889 -1.29 +1.07", "O10 0.925 2.346 -1.895 -1.29 +1.07", "O11 1.010 2.448 2.098 -1.28 +0.59", "O12 2.624 -0.350 2.112 -1.27 +0.60", "Zn13 -0.710 -2.312 -2.323 +1.34 +0.28", "Zn14 -2.351 0.541 -2.322 +1.34 +0.27", "Zn15 -4.039 -0.420 0.211 +1.32 +0.11", "Zn16 -2.391 -3.319 0.229 +1.32 +0.13", "O17 0.975 0.572 -4.328 -1.30 +0.63"]}, "primitive_cell_Å": ["6.6346 0.0248 0.0275", "-1.6479 2.8543 0.0000", "1.6985 0.9806 8.6074"], "supercell_matrix": [[-2, -3, 1], [0, 3, -1], [-1, -3, -1]], "nearest_image_Å": 13.2}, "run_times": ["r²SCAN relaxation in VASP, with core levels and a triplet's single point (167 atoms): 1,724 s on 16 vCPUs (Intel Xeon).", "r²SCAN relaxation of the perfect cell in VASP, with core levels (168 atoms): 1,183 s on 16 vCPUs (AMD EPYC).", "r²SCAN single point in VASP, and its Bader charges in critic2, 2 runs (167 to 168 atoms): 760 to 915 s each on 16 vCPUs (AMD EPYC).", "r²SCAN single points without a core hole and with each, in VASP, from a semilocal warm-up, 3 runs (167 to 168 atoms): 1,094 to 4,756 s each on 16 vCPUs (AMD EPYC).", "HSE06 single point without a core hole, in VASP, from a semilocal warm-up, 2 runs (167 to 168 atoms): 3,035 to 3,777 s each on 16 vCPUs (AMD EPYC, Intel Xeon).", "HSE06 single point with a core hole, in VASP, from a semilocal warm-up, 8 runs (167 to 168 atoms): 2,261 to 4,058 s each on 16 vCPUs (AMD EPYC, Intel Xeon).", "PBEsol single points without a core hole and with each, in VASP, from a semilocal warm-up, 3 runs (167 to 168 atoms): 739 to 3,202 s each on 16 vCPUs (AMD EPYC).", "PBEsol single point without a core hole, in VASP, from a semilocal warm-up (168 atoms): 293 s on 16 vCPUs (AMD EPYC)."]}